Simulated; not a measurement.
{"formula": "SrCaF2", "space_group": "R-3m", "property": "lattice thermal conductivity", "of": {"temperature_K": 300}, "method": {"name": "the phonons' Boltzmann equation with three-phonon, four-phonon and isotope scattering but none by electrons, and wave-like tunnelling between branches, on forces from r²SCAN", "program": "The DFT code, phono3py 4.13 and FourPhonon 1.3, with our own scripts for the force constants", "known_error": "In our test on six metals, against the lattice's part in published calculations that have the electrons' scattering, three came within 15% and three were about 2 to 4 times too high, and four carbides and nitrides that we checked for their high values were 4 to 9 times too high."}, "notes": ["The crystal is taken as perfectly ordered, and any mixing of its elements on one kind of site, as in a solid solution, would usually lower the conductivity, and greatly if their masses differ widely.", "The conductivity is a mean over directions, for the perfect lattice as it is at 0 K, whether or not that survives to this temperature.", "The force constants were fitted to the forces in 108 randomly displaced supercells, without the long-range forces of Born charges, which need a gap.", "In r²SCAN the crystal has no gap, or one of under 0.1 eV. Heat that electrons carry, which is most of a good metal's, is left out, and so is their scattering of phonons. In our test, InAs, InSb and black phosphorus, whose calculated gaps are under 0.1 eV, came within 13% of their measured conductivities. Cu, TiC and θ-TaN came within 15% of the lattice's part in published calculations that have that scattering, but W was 4 times as high. Al was about 2 to 3.5 times as high as published even without it. TiN, HfN, TaC and NbC, which were checked for their high values, were 4 to 9 times as high as published lattice parts.", "The strongest bonds set the cubic forces' share, which says little of a loosely held atom.", "The carriers' medians are weighted by the heat that each mode carries, and that of the free path needn't be the product of the other two. These medians follow whichever modes still carry the heat, so more scattering can raise them.", "Branches are counted from the lowest at each wavevector.", "The phonons' mesh has 2,601 wavevectors, and a listed mode's share of the heat is that of all its equivalent wavevectors together. The modes nearest Γ also stand for the longer waves that the mesh misses, so their shares, and those of the lowest frequencies, depend on the mesh.", "Tunnelling between branches is in the conductivity, and is left out of the shares of the heat and of the medians.", "The heat capacity and the diffusivity too are the vibrations' alone.", "The supercells' electrons are smeared by 0.2 eV, which weakens any anomaly that comes from the Fermi surface.", "Wavevectors q are in the reciprocal axes of the conventional cell."], "caution": "The crystal's structure or ground state is in some doubt; see the notes after the results.", "values": {"conductivity_W_per_m_K": 4.5, "conductivity_by_axis_W_per_m_K": {"a": 4.4, "b": 4.4, "c": 4.6}, "isotopically_pure_conductivity_W_per_m_K": 4.5, "conductivity_in_100_nm_grains_W_per_m_K": 3.0, "conductivity_by_axis_within_one_100_nm_grain_W_per_m_K": {"a": 3.1, "b": 3.1, "c": 2.9}, "frequency_below_which_heat_is_carried_in_100_nm_grains_cm-1": {"50%": 72, "90%": 151}, "percent_of_heat_by_the_lowest_three_branches_in_100_nm_grains": 80, "lattice_thermal_diffusivity_mm2_per_s": 2.7, "isochoric_heat_capacity_MJ_per_m3_K": 1.67, "heat_carriers": {"median_free_path_nm": 24, "median_speed_km_per_s": 2.6, "median_lifetime_ps": 8.9, "percent_of_heat_capacity_that_carries_half_the_heat": 1.5}, "frequency_below_which_heat_is_carried_cm-1": {"50%": 55, "90%": 134}, "percent_of_heat_by_frequency_cm-1": {"0 to 20": 12, "20 to 40": 24, "40 to 60": 19, "60 to 80": 14, "80 to 100": 10, "100 to 120": 6, "120 to 140": 7, "140 to 160": 2, "160 to 180": 2, "over 180": 5}, "percent_of_heat_by_branch": {"1": 28, "2": 31, "3": 27, "4": 4, "5": 3, "6": 2, "7 to 12": 4}, "modes_that_carry_the_most_heat": [{"branch": 2, "at": "q = (1/17, 0, 0)", "equivalent_wavevectors": 6, "frequency_cm-1": 15, "speed_km_per_s": 2.9, "lifetime_ps": 160, "percent_of_heat": 5.5}, {"branch": 3, "at": "q = (1/17, 0, 0)", "equivalent_wavevectors": 6, "frequency_cm-1": 28, "speed_km_per_s": 5.2, "lifetime_ps": 32, "percent_of_heat": 3.5}, {"branch": 3, "at": "q = (1/17, 0, 1/3)", "equivalent_wavevectors": 6, "frequency_cm-1": 39, "speed_km_per_s": 4.7, "lifetime_ps": 38, "percent_of_heat": 3.2}, {"branch": 3, "at": "q = (0, 0, 1/3)", "equivalent_wavevectors": 2, "frequency_cm-1": 31, "speed_km_per_s": 5.0, "lifetime_ps": 57, "percent_of_heat": 2.4}, {"branch": 1, "at": "q = (0, 1/17, 1/3)", "equivalent_wavevectors": 6, "frequency_cm-1": 18, "speed_km_per_s": 2.2, "lifetime_ps": 120, "percent_of_heat": 2.2}, {"branch": 3, "at": "q = (0, 1/17, 1/3)", "equivalent_wavevectors": 6, "frequency_cm-1": 43, "speed_km_per_s": 5.0, "lifetime_ps": 21, "percent_of_heat": 2.0}, {"branch": 1, "at": "q = (1/17, 0, 0)", "equivalent_wavevectors": 6, "frequency_cm-1": 15, "speed_km_per_s": 2.9, "lifetime_ps": 58, "percent_of_heat": 1.9}, {"branch": 1, "at": "q = (1/17, 0, 1/3)", "equivalent_wavevectors": 6, "frequency_cm-1": 22, "speed_km_per_s": 2.9, "lifetime_ps": 60, "percent_of_heat": 1.9}], "heat_capacity_weighted_anharmonic_linewidth_percent_of_frequency": 2.1, "cubic_forces_at_classical_thermal_displacements_percent_of_harmonic": 28, "four_phonon_percent_of_heat_carrying_phonons_scattering": 8, "tunnelling_percent_of_conductivity": 2}, "structure": {"cell": {"a": 4.14, "c": 18.616}, "sites": [["Sr", "3a", 0, 0, 0], ["Ca", "3b", 0, 0, 0.5], ["F", "6c", 0, 0, 0.3778]], "relaxed_in": "r²SCAN", "starting_structure": "a calculated one from the Alexandria database"}, "ground_state": {"method": "r²SCAN", "program": "dft", "energy_above_hull_meV_per_atom": 81, "magnetic_order": "none"}, "notes_on_the_results": {"notes": ["The conductivity would be 10% higher without four-phonon scattering, and unchanged in the relaxation-time approximation.", "Our own correction for the longest sound waves, which phono3py's mesh samples poorly, gives 11% of the conductivity.", "The grains' walls are taken to scatter every phonon. The conductivity in grains includes 0.10 W/(m K) of tunnelling, which was calculated again with the walls' scattering added to the modes' widths. The values by axis within one grain include tunnelling.", "By the fitted force constants, the lowest optical mode at Γ is 119 cm⁻¹, moving the atoms mostly perpendicular to c, with 72% of its kinetic energy on Ca and 27% on Sr; and the lowest mode of the waves that double the cell, at q = (0, 0, 3/2), is 57 cm⁻¹, moving the atoms mostly perpendicular to c, with 77% of its kinetic energy on Sr and 23% on F. A mode can be low because its atoms are heavy, so these shares needn't show which atom is held most loosely.", "A separate calculation of its harmonic spectrum, by frozen waves, found no imaginary mode at its own wavevectors.", "The remaining notes are on the crystal's structure and ground state.", "The ground state's bands, in r²SCAN, touch or overlap only slightly, and that functional can close a real gap."]}, "run_times": {"this_property": ["Drawing of randomly displaced supercells: 1 s on 4 vCPUs (AMD EPYC).", "r²SCAN single point, 104 runs: from 9 s (16 atoms, 4×4×4 k-mesh) to 56 s (32 atoms, 60 k-points) on 16 vCPUs, summing to 36 min.", "r²SCAN single point, 8 runs (16 atoms): from 18 s (36 k-points) to 49 s (48 k-points) on 4 vCPUs (Intel Xeon), summing to 4.7 min.", "phono3py and FourPhonon, phonon Boltzmann transport with three-phonon scattering and randomly sampled four-phonon processes, after a fit of force constants to given forces (4 atoms, 2,601 three-phonon q-points): 2.4 min on 16 vCPUs (AMD EPYC).", "Together these used 10 vCPU-hours."]}}